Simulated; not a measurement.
{"material": "Al₃Sc(111) on HfSi(210) (FeB structure)", "family": "metal films on silicides and a germanide", "design": {"metal": "Al3Sc(111)", "substrate": "HfSi(210)"}, "interface": "Al₃Sc(111) on HfSi(210) (FeB structure)", "metal_structure": "L1₂", "model": "A clean film on a clean face, at 0 K. It is strained to a common cell with at least six of its atoms to a layer, and never to a smaller one or a multiple of that, even where the two lattices match, so it usually meets the face at many different sites. The work of adhesion is the work to part them, or twice the metal's surface energy if that is less. The contact angle follows from it by the Young–Dupré equation.", "method": "r²SCAN+rVV10 with PAW at 450 eV, in the DFT code. The learned potential PET-MAD searched for the face's reconstruction and the film's placing, and DFT relaxed the lowest that it found, with the ceramic's lower half held and the film's outer layers rigid. There is no dipole correction. Each material's crystal and surface energy, and an insulator's band edges, were calculated once beforehand, and aren't among this design's timed runs.", "check_against_measurements": {"summary": "No measurement of wetting was found for these crystals, so the values are unchecked. On insulating oxides and halides, the same method's changes were 0.73 J/m² off, against 0.84 for predicting none.", "properties": {}}, "known_limit": "The work to part is the strained film's, while the metal's surface energy is the unstrained one. The contact angle, the cap on the work of adhesion and any interface energy therefore mix the two, and may be biased where the strain changes the film's area by over 5%, as it does in this cell. The size of that bias wasn't calculated.", "warnings": ["To fit the cell, the film is strained by over 7% in one direction, far more than a thick film would hold. The work to part is that strained film's, while the metal's surface energy, which sets the contact angle and caps the work of adhesion, is the unstrained one.", "The film is perfectly ordered, and none of its elements is let gather at a face. Its contact angle is only formal."], "work_of_adhesion_J_per_m2": 2.56, "work_to_part_J_per_m2": 2.56, "work_to_part_before_sides_relax_J_per_m2": 2.88, "work_to_part_by_PET_MAD_J_per_m2": 2.33, "given_back_as_sides_relax_J_per_m2": {"film": 0.18, "ceramic": 0.14}, "contact_angle_degrees": 45, "metal_surface_energy_J_per_m2": 1.5, "ceramic_surface_energy_mean_of_both_faces_J_per_m2": 1.83, "first_layer_above_highest_ceramic_atom_angstrom": 2.01, "first_layer_to_nearest_ceramic_atom": {"Al–Si": {"least_angstrom": 2.59, "mean_angstrom": 2.75, "film_atoms": 6, "film_atoms_near_the_least": 4, "near_means_within_angstrom": 0.35}, "Al–Hf": {"least_angstrom": 2.83, "mean_angstrom": 2.94, "film_atoms": 6, "film_atoms_near_the_least": 6, "near_means_within_angstrom": 0.35}, "Sc–Si": {"least_angstrom": 2.7, "mean_angstrom": 2.79, "film_atoms": 2, "film_atoms_near_the_least": 2, "near_means_within_angstrom": 0.35}, "Sc–Hf": {"least_angstrom": 3.08, "mean_angstrom": 3.23, "film_atoms": 2, "film_atoms_near_the_least": 2, "near_means_within_angstrom": 0.35}}, "in_the_top_angstrom_of_a_cell_of_the_bare_face": "4 Si and 4 Hf", "area_angstrom2": 53.1, "film_principal_strains": [0.0186, -0.096], "angle_as_laid_between_film_shortest_in_plane_bond_and_face_shortest_repeat_degrees": 0.0, "k_mesh": [5, 3, 1], "crystals": ["HfSi is indexed in Pnma, with a = 6.851 Å, b = 3.763 Å, c = 5.215 Å, as DFT relaxed it. It started from the Crystallography Open Database's entry 1538648, which PET-MAD relaxed first.", "Al₃Sc is indexed in Pm-3m, with a = 4.079 Å, as DFT relaxed it. It started from the Materials Project's entry mp-2121, which PET-MAD relaxed first."], "structure_relaxed_by_PET_MAD": {"cell_angstrom": [[0.0, 5.215, 0.0], [-10.178, 0.0, 0.0], [0.0, 0.0, 28.955]], "elements": ["Si", "Si", "Hf", "Hf", "Hf", "Hf", "Si", "Si", "Si", "Si", "Hf", "Hf", "Hf", "Hf", "Si", "Si", "Si", "Si", "Hf", "Hf", "Hf", "Hf", "Si", "Si", "Si", "Si", "Hf", "Hf", "Hf", "Hf", "Si", "Si", "Al", "Al", "Al", "Al", "Al", "Al", "Sc", "Sc", "Al", "Al", "Al", "Al", "Al", "Al", "Sc", "Sc", "Al", "Al", "Al", "Al", "Al", "Al", "Sc", "Sc", "Al", "Al", "Al", "Al", "Al", "Al", "Sc", "Sc"], "positions_angstrom": [[-3.288, 1.847, 5.501], [-8.377, 0.76, 5.5], [-0.654, 1.968, 5.914], [-5.743, 0.638, 5.914], [-2.696, 4.55, 6.354], [-7.785, 3.272, 6.354], [-5.093, 3.299, 6.201], [-0.004, 4.522, 6.202], [-6.068, 1.926, 8.158], [-0.979, 0.681, 8.158], [-8.472, 0.647, 8.307], [-3.383, 1.96, 8.307], [-5.453, 4.559, 8.819], [-0.364, 3.264, 8.819], [-7.851, 3.334, 8.979], [-2.762, 4.489, 8.979], [-8.78, 1.88, 10.67], [-3.695, 0.732, 10.701], [-1.002, 0.624, 10.833], [-6.088, 1.991, 10.862], [-8.135, 4.57, 11.398], [-3.048, 3.264, 11.42], [-0.355, 3.282, 11.48], [-5.452, 4.549, 11.523], [-1.31, 1.878, 13.211], [-6.423, 0.775, 13.285], [-3.732, 0.65, 13.435], [-8.815, 1.949, 13.35], [-0.692, 4.532, 13.803], [-5.774, 3.343, 13.882], [-3.078, 3.282, 14.182], [-8.199, 4.539, 14.178], [-12.02, 6.526, 15.762], [-17.178, 3.71, 16.414], [-9.591, 7.908, 16.081], [-14.709, 4.948, 16.191], [-9.636, 5.285, 16.32], [-14.589, 7.55, 16.221], [-12.127, 3.914, 16.553], [-17.183, 6.316, 16.112], [-13.805, 3.76, 18.718], [-8.632, 6.427, 18.67], [-11.191, 5.098, 18.802], [-16.302, 7.666, 18.695], [-11.154, 7.677, 18.688], [-16.286, 5.079, 18.654], [-13.712, 6.368, 18.664], [-8.669, 3.82, 18.704], [-10.31, 3.794, 21.099], [-15.399, 6.401, 21.099], [-12.854, 7.705, 21.099], [-17.943, 5.097, 21.099], [-12.854, 5.097, 21.099], [-17.943, 7.705, 21.099], [-10.31, 6.401, 21.099], [-15.399, 3.794, 21.099], [-12.006, 6.401, 23.455], [-17.095, 3.794, 23.455], [-9.462, 7.705, 23.455], [-14.551, 5.097, 23.455], [-9.462, 5.097, 23.455], [-14.551, 7.705, 23.455], [-12.006, 3.794, 23.455], [-17.095, 6.401, 23.455]]}, "structure_relaxed_by_DFT": {"cell_angstrom": [[0.0, 5.215, 0.0], [-10.178, 0.0, 0.0], [0.0, 0.0, 28.955]], "elements": ["Si", "Si", "Hf", "Hf", "Hf", "Hf", "Si", "Si", "Si", "Si", "Hf", "Hf", "Hf", "Hf", "Si", "Si", "Si", "Si", "Hf", "Hf", "Hf", "Hf", "Si", "Si", "Si", "Si", "Hf", "Hf", "Hf", "Hf", "Si", "Si", "Al", "Al", "Al", "Al", "Al", "Al", "Sc", "Sc", "Al", "Al", "Al", "Al", "Al", "Al", "Sc", "Sc", "Al", "Al", "Al", "Al", "Al", "Al", "Sc", "Sc", "Al", "Al", "Al", "Al", "Al", "Al", "Sc", "Sc"], "positions_angstrom": [[-3.288, 1.847, 5.501], [-8.377, 0.76, 5.5], [-0.654, 1.968, 5.914], [-5.743, 0.638, 5.914], [-2.696, 4.55, 6.354], [-7.785, 3.272, 6.354], [-5.093, 3.299, 6.201], [-0.004, 4.522, 6.202], [-6.068, 1.926, 8.158], [-0.979, 0.681, 8.158], [-8.472, 0.647, 8.307], [-3.383, 1.96, 8.307], [-5.453, 4.559, 8.819], [-0.364, 3.264, 8.819], [-7.851, 3.334, 8.979], [-2.762, 4.489, 8.979], [-8.817, 1.872, 10.667], [-3.732, 0.737, 10.701], [-1.045, 0.637, 10.844], [-6.131, 1.972, 10.869], [-8.182, 4.559, 11.378], [-3.105, 3.26, 11.398], [-0.404, 3.298, 11.47], [-5.499, 4.53, 11.514], [-1.37, 1.892, 13.209], [-6.486, 0.763, 13.292], [-3.807, 0.679, 13.42], [-8.879, 1.931, 13.336], [-0.751, 4.534, 13.778], [-5.838, 3.339, 13.848], [-3.138, 3.322, 14.171], [-8.259, 4.518, 14.142], [-12.059, 6.56, 15.798], [-17.22, 3.723, 16.379], [-9.621, 7.94, 16.035], [-14.753, 4.954, 16.155], [-9.662, 5.314, 16.27], [-14.615, 7.565, 16.19], [-12.167, 3.948, 16.532], [-17.204, 6.33, 16.097], [-13.816, 3.756, 18.709], [-8.668, 6.431, 18.656], [-11.214, 5.11, 18.781], [-16.326, 7.669, 18.67], [-11.198, 7.689, 18.656], [-16.317, 5.074, 18.63], [-13.741, 6.36, 18.598], [-8.701, 3.828, 18.639], [-10.344, 3.799, 21.072], [-15.434, 6.406, 21.072], [-12.889, 7.71, 21.072], [-17.978, 5.103, 21.072], [-12.889, 5.103, 21.072], [-17.978, 7.71, 21.072], [-10.344, 6.406, 21.072], [-15.434, 3.799, 21.072], [-12.041, 6.406, 23.427], [-17.13, 3.799, 23.427], [-9.496, 7.71, 23.427], [-14.585, 5.103, 23.427], [-9.496, 5.103, 23.427], [-14.585, 7.71, 23.427], [-12.041, 3.799, 23.427], [-17.13, 6.406, 23.427]]}, "run_times": ["search of a film's placings with PET-MAD (64 atoms): 40 s on 16 vCPUs (AMD EPYC).", "r²SCAN+rVV10 relaxation of a slab, 5 runs (32 to 64 atoms): 56 to 108 s each on 16 vCPUs (AMD EPYC, Intel Xeon)."]}